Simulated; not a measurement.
{"formula": "NiSO4", "space_group": "P2_1/m", "property": "magnetic ground state among collinear orders", "method": {"name": "r²SCAN+U+rVV10 (U = 2.4 eV on Ni)", "program": "dft", "known_error": "On oxides and halides with a U in our tests, it told rightly whether a magnet has a net moment or is an antiferromagnet in 158 of 184, missed measured ordered moments by 0.3 μB on average, and gave an order to 10 of 11 that really have none. Its competing phases and elements may have used any of our builds. Put on one zero, their energies agreed within 0.13 meV per atom in nine of ten, but about one magnetic run in fifty ended in another state."}, "notes": ["The moments are spins alone, and a site's is that within a sphere whose radius is about 0.4 of its atom's shortest bond.", "In our tests on oxides of divalent Mn or Ni, the gap in r²SCAN with a U was mostly too narrow, by up to 1.8 eV."], "caution": "Some of these results are doubtful; see the notes after them.", "values": {"magnetic_order": "antiferromagnetic", "kind_of_order_is_decided_in_this_method": true, "net_moment_μB_per_formula_unit": 0.0, "site_moments_μB": {"Ni": [1.72, -1.72]}, "list_of_orders": [{"order": "spins opposed in all of the Ni–Ni pairs at 3.27 Å, none at 4.55 Å and all at 4.67 Å", "energy_meV_per_magnetic_atom": -2.7}, {"order": "the ground state's order (spins opposed in all of the Ni–Ni pairs at 3.27 Å, none at 4.55 Å and none at 4.67 Å)", "energy_meV_per_magnetic_atom": -2.7}, {"order": "spins opposed in none of the Ni–Ni pairs at 3.27 Å, all at 4.55 Å and none at 4.67 Å", "energy_meV_per_magnetic_atom": -1.9}, {"order": "spins opposed in none of the Ni–Ni pairs at 3.27 Å, all at 4.55 Å and all at 4.67 Å", "energy_meV_per_magnetic_atom": -1.9}, {"order": "parallel spins", "energy_meV_per_magnetic_atom": 0}]}, "structure": {"cell": {"a": 4.548, "b": 6.551, "c": 4.669, "beta": 99.59}, "sites": [["Ni", "2a", 0, 0, 0], ["S", "2e", 0.3856, 0.25, 0.8233], ["O", "2e", 0.2809, 0.25, 0.1184], ["O", "2e", 0.718, 0.25, 0.857], ["O", "4f", 0.2638, 0.0602, 0.6845]], "relaxed_in": "r²SCAN+U+rVV10 (U = 2.4 eV on Ni)", "starting_structure": "a calculated one from the Open Quantum Materials Database"}, "ground_state": {"method": "r²SCAN+U+rVV10", "program": "dft", "energy_above_hull_meV_per_atom": 122}, "notes_on_the_results": {"notes": ["By their coarse meshes of k-points, the list's energies can be several meV off.", "The crystal lies 122 meV per atom above another structure of this formula, a measured one (COD 2310561) in space group Cmcm.", "Spins are opposed in all of the Ni–Ni pairs at 3.28 Å and in none at 4.55 Å. The spins form alternating (010) layers, 3.3 Å apart.", "This is the lowest state found from 13 collinear starts. The list's distances and energies, per Ni, are from rougher runs with fewer k-points, on the structure relaxed from parallel spins. With the two compared states relaxed and with the full k-points, this state lies 2.7 meV per Ni below parallel spins. The list leaves out further states, from −1.4 up."]}}